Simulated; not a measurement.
{"title": "On ZnF₂(110) with one added ZnF₂ unit, one Zn atom takes 1 Me₂amd in exchange for the surface's halide", "sort": "ligand exchange", "process": "A model of a step in thermal atomic layer etching. Materials and reagents are varied systematically, so this pair needn't be a known or workable etch.", "surface": "ZnF₂(110) with one added ZnF₂ unit. The reacting atom is the added Zn. It starts with 5 F as neighbours, of which no F is terminal.", "notation": "Each energy is that of its equation's right side less the left, so it's negative where energy is released. What isn't in square brackets is a gas. Me₂amd is N,N'-dimethylacetamidinate.", "series": [{"series": "On fluorides and fluorinated surfaces, a metal atom takes 1 Me₂amd in exchange for the surface's halide", "what_changes": "the surface", "here": "ZnF₂(110) with one added ZnF₂ unit"}, {"series": "On ZnF₂(110) with one added ZnF₂ unit, one Zn atom takes 1 of an anionic ligand in exchange for the surface's halide", "what_changes": "the ligand", "here": "Me₂amd"}, {"series": "On ZnF₂(110) with one added ZnF₂ unit, one Zn atom takes one Me₂amd after another", "what_changes": "their number", "here": 1}], "method": {"slab": "The slab was cut from the crystal, at r²SCAN+rVV10's lattice, as a stoichiometric and nonpolar one whose ending the learned potential PET-MAD chose. Both its sides were relaxed in r²SCAN+rVV10 before its lowest atoms were held. One formula unit was then put on top, in the lowest place that the potential found, as a model of a rough surface. For this record DFT relaxed all but the 40 held atoms of the slab's 147 (Zn₄₉F₉₈), in a periodic cell of 13.24 by 14.13 Å at 62° (1.65 nm²) that is 30 Å high.", "dft": "Plane-wave PAW DFT in our DFT code, with a cutoff of 570 eV (around which the plane waves fade out), the Γ point alone, Gaussian smearing of 0.02 eV and a dipole correction. Each gas is one molecule in a box, at the same cutoff. Structures were converged on r²SCAN+rVV10's own forces, to 0.03 eV/Å unless a doubt says otherwise, by our optimiser, in which a learned potential only chooses the next point. Each energy is then a single point with a search for lower electronic states, magnetic ones included. The values in HSE06-D3(BJ), rev-vdW-DF2, RPBE and ωB97M-V are such single points on r²SCAN+rVV10's structures, and not those methods' own minima or saddles. RPBE has no dispersion term, so can put a state that dispersion binds, as it does a large adsorbed molecule, far too high.", "search": "Each changed surface was searched with the potential PET-MAD-S 1.6, learned from r²SCAN without spin, with D3(BJ) added, in 144 to 480 relaxations from random starts, short hot dynamics, ligands placed anew and hops of anions. Only forms in which every ligand is whole and bonded to the reacting atom, and no other metal atom has moved by over 1.6 Å, were counted. Those counts include a deeper search, from new starts and with more moves of anions, for the surface without its Zn atom and 2 F. The vacancy was also searched without the limit on moves, which gained 0.1 eV at most. Molecules' shapes and spins were searched with the learned potential OrbMol-v2. DFT relaxed the lowest one or few of each, and its own lowest is given. A lower form may exist.", "crystal": "The bulk crystal is ZnF₂ in the space group P4_2/mnm, relaxed in r²SCAN+rVV10, with a 5×5×7 mesh of k-points."}, "known_errors": ["This sort missed our check against the temperatures at which chlorosilanes and TiCl₄ begin to etch fluoride powders, which tests only an order. Over 17 cases, the energy of an atom's whole removal from one flat face in r²SCAN+rVV10 put 28 of 38 like pairs (74%) in the measured order, where the mark was 75% and chance gives 50%. Those cases rest on seven slabs, and no other ligand or sort of surface was tested.", "A search with twice the effort and another seed led DFT to a form of one of the changed surfaces over 0.1 eV lower in 11 of 46 repeated cases (by up to 1.33 eV). Those repeats were made without any deeper search. On halides, slabs with 1.5 to 2.1 times the atoms changed 12 cases' energies by 0.076 eV on average (2.1% of their mean size), and by at most 0.22. VASP, on the same structures and where it found the same total moments, changed 26 cases' energies by 0.035 eV on average (1.3% of their mean size), and by at most 0.18. A finer k-mesh changed 24 cases' energies by 0.007 eV on average (0.2% of their mean size), and by at most 0.08.", "With two or more ligands on the atom, one search alone can miss a far lower form. ", "Molecules and crystals passed our check of the changes between like cases, against measured or tabulated enthalpies, which include the vibrations that these energies lack. r²SCAN+rVV10's mean errors, with their shares of the enthalpies' mean size, were 0.17 eV (5%) for 19 sublimations of halides, 0.10 eV (9%) for 13 gaseous dimers and adducts, 0.31 eV (33%) for 9 gas reactions that each exchange two to four F for Cl (half of it from InF₃ alone) and 0.33 eV (35%) for 4 reactions that form gaseous acetylacetonates. In the first two groups its values mostly lie above the enthalpies. On r²SCAN+rVV10's structures the four shares were 4, 8, 50 and 52% in HSE06-D3(BJ); 11, 10, 39 and 46% in rev-vdW-DF2; 43, 42, 41 and 53% in RPBE; 4, 5, 35 and 24% in ωB97M-V.", "Energies are electronic ones, extrapolated to no smearing, with no zero-point, thermal or entropy terms and no spin–orbit coupling. They hold for this slab and coverage, and the slab's size wasn't varied for this case.", "These are differences between minima. No barrier was calculated, nor any decomposition of the ligands, and each gas is the one written molecule, though some would condense or form larger ones."], "values": [{"quantity": "energy to take up the last ligand from its acid", "definition": "[the starting surface] + H(Me₂amd) → [the surface with 1 Me₂amd on its Zn atom and 1 F fewer] + HF", "eV": {"r²SCAN+rVV10": -0.57, "HSE06-D3(BJ)": -0.48, "rev-vdW-DF2": -0.51, "RPBE": 0.65, "ωB97M-V": -0.6}, "agreement": "The 4 methods with dispersion agree on the sign, and span 0.12 eV, or 21% of r²SCAN+rVV10's value. RPBE, without dispersion, has the opposite sign to r²SCAN+rVV10."}, {"quantity": "energy for the atom to leave with its ligands", "definition": "[the surface with 1 Me₂amd on its Zn atom and 1 F fewer] → [the surface without its Zn atom and 2 F] + ZnF(Me₂amd)", "eV": {"r²SCAN+rVV10": 2.98, "HSE06-D3(BJ)": 2.45, "rev-vdW-DF2": 2.22, "RPBE": 0.11, "ωB97M-V": 2.87}, "agreement": "The 4 methods with dispersion agree on the sign, and span 0.76 eV, or 26% of r²SCAN+rVV10's value. RPBE, without dispersion, has the same sign as r²SCAN+rVV10."}, {"quantity": "energy for the atom to leave as its plain halide", "definition": "[the starting surface] → [the surface without its Zn atom and 2 F] + ZnF₂", "eV": {"r²SCAN+rVV10": 2.56, "HSE06-D3(BJ)": 2.16, "rev-vdW-DF2": 1.79, "RPBE": 0.72, "ωB97M-V": 2.41}, "agreement": "The 4 methods with dispersion agree on the sign, and span 0.77 eV, or 30% of r²SCAN+rVV10's value. RPBE, without dispersion, has the same sign as r²SCAN+rVV10."}, {"quantity": "energy of the whole removal from this site", "definition": "[the starting surface] + H(Me₂amd) → [the surface without its Zn atom and 2 F] + ZnF(Me₂amd) + HF", "eV": {"r²SCAN+rVV10": 2.42, "HSE06-D3(BJ)": 1.97, "rev-vdW-DF2": 1.71, "RPBE": 0.76, "ωB97M-V": 2.27}, "agreement": "The 4 methods with dispersion agree on the sign, and span 0.71 eV, or 29% of r²SCAN+rVV10's value. RPBE, without dispersion, has the same sign as r²SCAN+rVV10."}, {"quantity": "energy of the whole removal from the bulk crystal", "definition": "[one Zn atom's share of the bulk crystal] + H(Me₂amd) → ZnF(Me₂amd) + HF", "eV": {"r²SCAN+rVV10": 2.71, "HSE06-D3(BJ)": 2.39, "rev-vdW-DF2": 2.09, "RPBE": 1.31, "ωB97M-V": 2.59}, "agreement": "The 4 methods with dispersion agree on the sign, and span 0.62 eV, or 23% of r²SCAN+rVV10's value. RPBE, without dispersion, has the same sign as r²SCAN+rVV10."}], "states": {"about": "All of these are r²SCAN+rVV10's, unless a key names another method. An atom's number is its place in the cell, and a bonded neighbour is any atom within about 1.3 times the sum of the covalent radii. A slab's gap and edges are those of the whole thin slab at its k-points, surface states and underside included, so they aren't the material's own. Where a molecule has no bound empty level, its LUMO is a state of its box. The dipole is the whole cell's, and is positive where its positive end is on top. Numbers differ from state to state. Positions are those of the reacting atom, its ligands and their bonded neighbours, or of the atoms around a vacancy, with the vacuum along +z.", "each": [{"state": "the starting surface", "formula": "Zn₄₉F₉₈", "bonded_neighbours_Å": {"Zn145": "F146 1.90, F147 1.90, F131 2.05, F130 2.05, F100 2.15"}, "bonds_that_tie_it_to_the_surface_Å": {"Zn145": [1.9, 1.9, 2.05, 2.05, 2.15]}, "bader_charges_e": {"Zn145": 1.5}, "gap_eV": {"r²SCAN+rVV10": 3.8, "HSE06-D3(BJ)": 5.57}, "band_edges_from_the_vacuum_eV": {"r²SCAN+rVV10": {"highest_filled": -8.2, "lowest_empty": -4.39}, "HSE06-D3(BJ)": {"highest_filled": -9.48, "lowest_empty": -3.92}}, "dipole_e_Å": 0.12, "positions_Å": "F100 11.35 7.80 13.61; F130 13.14 6.45 15.10; F131 13.14 9.15 15.11; Zn145 11.72 7.80 15.73; F146 10.47 6.38 15.80; F147 10.47 9.23 15.80"}, {"state": "the surface with 1 Me₂amd on its Zn atom and 1 F fewer", "formula": "Zn₄₉C₄H₉N₂F₉₇", "other_starts_relaxed_by_dft_lie_higher_by_eV": [0.24, 0.25, 0.39], "bonded_neighbours_Å": {"Zn145": "F146 1.92, F130 2.03, F100 2.11, F131 2.16, N147 2.02"}, "bonds_that_tie_it_to_the_surface_Å": {"Zn145": [1.92, 2.03, 2.11, 2.16]}, "ligands'_bonds_to_metal_atoms_Å": ["Me₂amd: N147–Zn43 2.04, N147–Zn145 2.02, N151–Zn42 2.05"], "rise_from_its_starting_place_Å": -0.04, "bader_charges_e": {"Zn145": 1.39, "N147": -1.18, "N151": -1.27, "sum over the ligands": -0.37}, "gap_eV": {"r²SCAN+rVV10": 3.03, "HSE06-D3(BJ)": 4.27}, "band_edges_from_the_vacuum_eV": {"r²SCAN+rVV10": {"highest_filled": -6.41, "lowest_empty": -3.38}, "HSE06-D3(BJ)": {"highest_filled": -7.17, "lowest_empty": -2.9}}, "dipole_e_Å": 1.05, "positions_Å": "Zn42 10.01 3.19 14.01; Zn43 9.88 6.15 13.90; F100 11.33 7.76 13.61; F130 13.12 6.37 15.10; F131 13.06 9.08 15.12; Zn145 11.61 7.59 15.69; F146 10.42 9.10 15.78; N147 10.28 6.07 15.90; C148 9.12 6.56 16.73; C149 10.69 4.85 16.49; C150 11.39 4.95 17.81; N151 10.42 3.70 15.96; C152 10.73 2.49 16.72; H153 8.30 5.84 16.68; H154 9.42 6.70 17.77; H155 8.78 7.51 16.34; H156 12.32 4.37 17.77; H157 11.62 5.98 18.05; H158 10.79 4.53 18.63; H159 10.07 1.69 16.37; H160 10.57 2.62 17.79; H161 11.77 2.19 16.55"}, {"state": "H(Me₂amd)", "formula": "C₄H₁₀N₂", "other_starts_relaxed_by_dft_lie_higher_by_eV": [0.05], "bonded_neighbours_Å": {"H1": "N2 1.00"}, "bader_charges_e": {"H1": 0.39, "N6": -1.24}}, {"state": "HF", "formula": "HF", "bonded_neighbours_Å": {"H1": "F2 0.92"}, "bader_charges_e": {"H1": 0.72, "F2": -0.72}}, {"state": "the surface without its Zn atom and 2 F", "formula": "Zn₄₈F₉₆", "bonded_neighbours_Å": {"F100": "Zn43 2.00, Zn44 2.00, Zn24 2.08", "F130": "Zn24 1.93, Zn22 1.93", "F131": "Zn24 1.93, Zn26 1.93", "Zn43": "F87 1.96, F100 2.00, F97 2.00, F120 2.00, F123 2.00", "Zn44": "F91 1.96, F103 2.00, F100 2.00, F123 2.00, F126 2.00"}, "gap_eV": {"r²SCAN+rVV10": 3.8, "HSE06-D3(BJ)": 5.56}, "dipole_e_Å": -0.01, "positions_Å": "Zn43 9.97 6.24 13.81; Zn44 9.97 9.36 13.81; F100 11.21 7.80 13.89; F130 13.21 6.24 15.13; F131 13.22 9.36 15.13"}, {"state": "ZnF(Me₂amd)", "formula": "ZnC₄H₉N₂F", "bonded_neighbours_Å": {"Zn1": "F2 1.76, N3 1.99, N7 1.99, C5 2.39"}, "bader_charges_e": {"Zn1": 1.27, "F2": -0.73, "N3": -1.31, "N7": -1.31}, "homo_lumo_gap_eV": {"r²SCAN+rVV10": 4.26, "HSE06-D3(BJ)": 5.03}, "positions_Å": "Zn1 7.45 10.26 9.00; F2 6.29 11.58 9.01; N3 8.25 8.76 10.02; C4 8.29 8.00 11.25; C5 9.02 8.46 8.98; C6 10.00 7.33 8.99; N7 8.83 9.28 7.95; C8 9.55 9.18 6.70; H9 7.58 8.45 11.95; H10 8.00 6.96 11.11; H11 9.28 8.02 11.72; H12 10.77 7.52 9.75; H13 10.49 7.19 8.03; H14 9.50 6.40 9.28; H15 9.38 8.22 6.19; H16 9.19 9.96 6.03; H17 10.63 9.32 6.83"}, {"state": "ZnF₂", "formula": "ZnF₂", "bonded_neighbours_Å": {"Zn1": "F3 1.71, F2 1.71"}, "bader_charges_e": {"Zn1": 1.36, "F3": -0.68}}]}, "run_times": ["r²SCAN+rVV10 relaxation in our DFT code, with the learned potential PET-MAD choosing the steps, 7 runs (144 to 161 atoms): 62 to 211 s each on 16 vCPUs (AMD EPYC, Intel Xeon).", "r²SCAN+rVV10 single point in our DFT code, with a search for lower electronic states, 7 runs (144 to 161 atoms): 62 to 415 s each on 16 vCPUs (AMD EPYC, Intel Xeon).", "search for low forms with the learned potential PET-MAD and D3(BJ), 6 runs (144 to 161 atoms): 1,535 to 5,389 s each on 16 vCPUs (AMD EPYC, Intel Xeon).", "rev-vdW-DF2 single point in our DFT code, with a search for lower electronic states, 4 runs (144 to 161 atoms): 82 to 203 s each on 16 vCPUs (Intel Xeon).", "RPBE single point in our DFT code, with a search for lower electronic states, 4 runs (144 to 161 atoms): 43 to 118 s each on 16 vCPUs (AMD EPYC, Intel Xeon).", "HSE06-D3(BJ) single point in our DFT code, with a search for lower electronic states, 3 runs (144 to 147 atoms): 328 to 779 s each on 16 vCPUs (AMD EPYC, Intel Xeon).", "ωB97M-V single point in our DFT code, with a search for lower electronic states, 3 runs (144 to 147 atoms): 1,286 to 1,938 s each on 16 vCPUs (AMD EPYC, Intel Xeon).", "HSE06-D3(BJ) single point in our DFT code, with a search for lower electronic states (161 atoms): 21 s on one H100.", "ωB97M-V single point in our DFT code, with a search for lower electronic states (161 atoms): 53 s on one H100.", "search for a molecule's low forms with the learned potential OrbMol-v2, 4 runs (2 to 17 atoms): 10 to 80 s each on 8 vCPUs (AMD EPYC, Intel Xeon).", "r²SCAN+rVV10 relaxation of a molecule in our DFT code, with the learned potential OrbMol-v2 choosing the steps, 5 runs (2 to 17 atoms): 12 to 51 s each on 16 vCPUs (AMD EPYC).", "r²SCAN+rVV10 single point of a molecule in our DFT code, with a search for lower electronic states, 4 runs (2 to 16 atoms): 30 to 47 s each on 8 vCPUs (AMD EPYC).", "rev-vdW-DF2 single point of a molecule in our DFT code, with a search for lower electronic states, 3 runs (2 to 16 atoms): 16 to 47 s each on 8 vCPUs (AMD EPYC).", "RPBE single point of a molecule in our DFT code, with a search for lower electronic states, 3 runs (2 to 16 atoms): 9 to 29 s each on 8 vCPUs (AMD EPYC).", "HSE06-D3(BJ) single point of a molecule in our DFT code, with a search for lower electronic states (16 atoms): 27 s on 16 vCPUs (AMD EPYC).", "ωB97M-V single point of a molecule in our DFT code, with a search for lower electronic states (16 atoms): 129 s on 16 vCPUs (AMD EPYC).", "HSE06-D3(BJ) single point of a molecule in our DFT code, with a search for lower electronic states, 2 runs (2 to 3 atoms): 19 to 22 s each on 8 vCPUs (AMD EPYC).", "ωB97M-V single point of a molecule in our DFT code, with a search for lower electronic states, 2 runs (2 to 3 atoms): 60 to 66 s each on 8 vCPUs (AMD EPYC).", "r²SCAN+rVV10 single point of a molecule in our DFT code, with a search for lower electronic states (17 atoms): 56 s on 16 vCPUs (AMD EPYC).", "rev-vdW-DF2 single point of a molecule in our DFT code, with a search for lower electronic states (17 atoms): 34 s on 16 vCPUs (AMD EPYC).", "RPBE single point of a molecule in our DFT code, with a search for lower electronic states (17 atoms): 26 s on 16 vCPUs (AMD EPYC).", "HSE06-D3(BJ) single point of a molecule in our DFT code, with a search for lower electronic states (17 atoms): 10 s on one H200.", "ωB97M-V single point of a molecule in our DFT code, with a search for lower electronic states (17 atoms): 16 s on one H200.", "r²SCAN+rVV10 single point of the bulk crystal in our DFT code, with a search for lower electronic states (6 atoms): 3 s on 16 vCPUs (AMD EPYC).", "rev-vdW-DF2 single point of the bulk crystal in our DFT code, with a search for lower electronic states (6 atoms): 4 s on 16 vCPUs (AMD EPYC).", "RPBE single point of the bulk crystal in our DFT code, with a search for lower electronic states (6 atoms): 3 s on 16 vCPUs (AMD EPYC).", "HSE06-D3(BJ) single point of the bulk crystal in our DFT code, with a search for lower electronic states (6 atoms): 47 s on 16 vCPUs (AMD EPYC).", "ωB97M-V single point of the bulk crystal in our DFT code, with a search for lower electronic states (6 atoms): 15 s on one H200."]}